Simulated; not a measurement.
{"formula": "Ag3PO4", "space_group": "Pmn2_1", "property": "piezoelectric response", "method": {"name": "r²SCAN, from the Berry phases and stresses of strained cells, the Born charges and the vibrations at Γ, at 0 K", "program": "dft", "known_error": "In our tests of r²SCAN on three crystals like wurtzite, d₃₃ was 2 to 20% from the measured one, and a soft crystal's coefficients, or those whose electrons' and atoms' parts largely cancel, can be much further off."}, "notes": ["The coefficients are the independent ones of one domain, in Voigt's notation, with x along a and y in the plane of a and b. e is for a held strain, and d for a free crystal. Both change sign in the inverted crystal.", "The remaining notes are on the crystal's structure and ground state.", "r²SCAN puts Cu's and Ag's filled d levels too high, so such a compound's gap is typically 0.8 to 1.5 eV too narrow, and can close."], "caution": "The crystal's structure or ground state is in some doubt; see the notes after the results.", "values": {"largest_longitudinal_e_C_per_m2": 0.47, "largest_longitudinal_d_pC_per_N": 27.7, "largest_shear_d_pC_per_N": 67.5, "size_of_hydrostatic_d_pC_per_N": 1.2, "largest_longitudinal_g_mV_m_per_N": 254, "largest_thickness_coupling_k2_percent": 3.0, "largest_shear_thickness_coupling_k2_percent": 21.4, "largest_clamped_film_e31f_C_per_m2": 0.97, "largest_harvesting_figure_GPa": 9.8, "e_C_per_m2": {"e15": 0.03, "e24": 0.34, "e31": 0.44, "e32": 0.71, "e33": -0.4}, "d_pC_per_N": {"d15": 5.6, "d24": 67.5, "d31": 6.5, "d32": 11.8, "d33": -17.1}, "elastic_constants_GPa": {"C11": 125, "C12": 60.6, "C13": 63.8, "C22": 107, "C23": 55.4, "C33": 85.9, "C44": 5.1, "C55": 6.1, "C66": 2.5}}, "structure": {"cell": {"a": 6.737, "b": 6.17, "c": 5.415}, "sites": [["Ag", "2a", 0, 0.1896, 0], ["Ag", "4b", 0.2128, 0.2924, 0.4663], ["P", "2a", 0, 0.7933, 0.4612], ["O", "2a", 0, 0.0129, 0.5976], ["O", "2a", 0, 0.8275, 0.179], ["O", "4b", 0.1872, 0.6629, 0.5385]], "relaxed_in": "r²SCAN", "starting_structure": "a calculated one from the Open Quantum Materials Database"}, "ground_state": {"method": "r²SCAN", "program": "dft", "energy_above_hull_meV_per_atom": 24, "magnetic_order": "none"}, "notes_on_the_results": {"notes": ["The longitudinal e is largest in size along (x, y, z) = (0.00, 0.86, 0.51), at +0.47 C/m². Of that, −0.26 comes from the electrons with the atoms held, and +0.73 from the atoms' shifts.", "A plate's most nearly longitudinal thickness vibration has a coupling k² of up to 3.0%, with the plate's normal along (x, y, z) = (0.00, 0.82, 0.57). Along it, the static permittivity with the cell held is 9.9, and the stiffness against stretching is 87 GPa. A shear thickness vibration's k² is up to 21.4%, with the normal along b. Its motion is along (x, y, z) = (0.00, 0.00, 1.00), with an e of 0.34 C/m² in size and a stiffness at zero field of 5.1 GPa. The static permittivity along that normal is 9.6.", "In a film that its substrate holds in the plane, the transverse coefficient e₃₁,f, which is the charge on its faces for a stretch in the plane, is up to 0.97 C/m² in size, with the film's normal along c. With that normal, e₃₁,f is +0.97 C/m² for a stretch along (x, y, z) = (0.00, 1.00, 0.00), against +0.74 for one across that. Of the +0.97, −0.60 comes from the electrons with the atoms held, and +1.57 from the atoms' shifts. The harvesting figure e₃₁,f²/ε is up to 9.8 GPa, with the normal along c, where the film's relative permittivity is 10.8.", "In size, the largest longitudinal d is 27.7 pC/N, along (x, y, z) = (0.00, 0.85, 0.52). The largest voltage coefficient g of a plate with electrodes on its faces, which is d over the free crystal's permittivity, both along its normal, is 254 mV m/N, along (x, y, z) = (0.00, 0.85, 0.52). The largest shear coefficient of any cut is 67.5 pC/N in size, with the field along b, and the shear in a plane that contains the field. The hydrostatic coefficient, which is the polarisation that an equal pressure on all sides gives, is 1.2 pC/N in size. For a field along the polar axis, in whichever sense gives the larger result, the least of the three principal strain coefficients is −11.8 pC/N.", "The remaining notes are on the crystal's structure and ground state.", "The crystal lies 24 meV per atom above another structure of this formula, one built by analogy with a form of Ag₃VO₄, in space group C2/c.", "Another structure of this formula, a measured one (COD 1007043) in space group P-43n, lies 12 meV per atom below the crystal."]}, "run_times": {"this_property": ["r²SCAN DFPT Γ-point phonons, permittivity and Born charges with their ground state (16 atoms, 160 k-points, further k-points of its own for the field's response): 4.0 min on 16 vCPUs (Intel Xeon).", "r²SCAN single point with Berry-phase polarisation, 7 runs (16 atoms, 504 k-points): 24 to 65 s each on 16 vCPUs (Intel Xeon), summing to 5.3 min.", "Together these used 2.5 vCPU-hours."]}}